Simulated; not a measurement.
{"formula": "BaMgSiO4", "space_group": "P6_3", "property": "refractive index and optical absorption", "method": {"name": "r²SCAN by independent particles, moved to HSE06's gap, without excitons, local fields, phonons or spin–orbit coupling", "program": "dft", "known_error": "In our tests on 54 crystals with direct gaps over 1.2 eV, it missed the refractive index measured below the gap by 3% on average, while Abbe numbers were about a quarter too high, and absorption near the edge was often only half the measured."}, "notes": ["The remaining notes are on the crystal's structure and ground state.", "The gap in r²SCAN is typically 20 to 30% too narrow, by our tests."], "values": {"refractive_index_at_long_wavelengths": 1.65, "electronic_permittivity": 2.72, "refractive_index_at_589_nm": 1.67, "birefringence_at_long_wavelengths": 0.001, "birefringence_at_589_nm": 0.001, "abbe_number": 59, "onset_of_direct_absorption_at_1_per_μm_eV": 6.71, "onset_above_band_gap_eV": 0.81, "onset_of_direct_absorption_at_10_per_μm_eV": 7.22, "direct_absorption_at_589_nm_per_μm": 0, "efficiency_of_an_ideal_solar_cell_0.5_μm_thick_by_direct_absorption_percent": 0.0}, "structure": {"cell": {"a": 9.128, "c": 8.757}, "sites": [["Ba", "2a", 0, 0, 0], ["Ba", "2b", "1/3", "2/3", 0.0172], ["Ba", "2b", "1/3", "2/3", 0.5247], ["Mg", "6c", 0.0124, 0.3317, 0.2132], ["Si", "6c", 0.0116, 0.3398, 0.8179], ["O", "6c", 0.0619, 0.3498, 0.9982], ["O", "6c", 0.0908, 0.236, 0.7326], ["O", "6c", 0.0939, 0.5343, 0.7568], ["O", "6c", 0.194, 0.7632, 0.3005]], "relaxed_in": "r²SCAN", "starting_structure": "a calculated one from the Materials Project"}, "ground_state": {"method": "r²SCAN", "program": "dft", "energy_above_hull_meV_per_atom": 22, "magnetic_order": "none"}, "notes_on_the_results": {"notes": ["Every transition is moved up by 1.06 eV, which makes the least direct gap 5.90 eV, as in HSE06. That is also its band gap.", "The transition across r²SCAN's least direct gap, at Γ, is forbidden or nearly so: its Kane energy 2|p|²/m is under 0.01 eV. The first transition at that point whose mean Kane energy is 1 eV or more lies 0.77 eV higher.", "Direct absorption that is under 1 per μm, but can still matter in a thick piece, begins at the least direct gap of 5.90 eV.", "Some polarisation reaches 1 per μm at 6.67 eV, and at 6.82 eV all of them do, a spread of 0.15 eV. By axis, it is first reached at 6.82 eV across c and 6.67 eV along c.", "Up to 13 eV, the mean ε₂, smoothed, has peaks of 2.7 at 8.6 eV, 2.9 at 9.4 eV and 3.0 at 10.2 eV.", "The onsets share the error of HSE06's gap. In our tests on crystals other than halides to which it gave 4 to 6 eV, HSE06 missed 14 measured band gaps by 0.4 eV on average, nearly always too narrow, and 28 edges of absorption by as much, either way."]}, "run_times": {"this_property": ["HSE06 single point with band energies (42 atoms, 12 k-points, bands at 4 k-points): 72 s on 16 vCPUs (AMD EPYC).", "r²SCAN single point with independent-particle optics, 2 runs (42 atoms, 36 k-points): 36 s (1 k-point for the optics, 112 empty bands) and 12 min (162 empty bands) on 16 vCPUs (AMD EPYC).", "Together these used 3.8 vCPU-hours."]}}